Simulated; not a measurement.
{"material": "amorphous Al₆₂Zr₂₄Hf₁₄ oxide", "family": "amorphous high-κ oxides", "design": {"base": "Al", "second": "Zr", "second_percent": 24, "third": "Hf", "third_percent": 14, "fourth": null, "fourth_percent": 0, "nitrogen": 0}, "nominal_atomic_percent": {"Al": 23.05, "Hf": 5.2, "O": 62.83, "Zr": 8.92}, "method": "One cell of this glass, which learned potentials quenched from the melt and DFT then relaxed. One cell's values scatter about the glass's. Springs kept the hot anions from pairing. So fast a quench leaves more disorder than a real glass has, and the composition may really crystallise or unmix. VASP then calculated the cells in r²SCAN+rVV10 at one k-point, without spin. A cell counts as relaxed if no force is over 0.15 eV/Å. A learned potential proposes how the ions follow a strain or a field, and directions in which it slides are pinned. That can leave one cell's modulus a fifth too high. The moduli are Voigt's averages, an upper bound. Neighbours are counted within 1.32 times the cation's usual distance to its three nearest anions, and their means are over the cations. The mean bond length averages each kind of bond's median. The formation energy is from the elements' crystals and molecules, whose runs had their own cutoff and k-meshes, with no correction. The electrons' responses are plain r²SCAN's. The spectrum is of independent electrons on a finer mesh, with the empty bands raised by HSE06's shift. Tauc's line is fitted where α is 30,000 to 200,000 per cm, and no gap is given where it ends well below the cells' lowest transitions. The index is at 633 nm, from ε∞ in a finite field, with that spectrum's dispersion.", "check_against_measurements": {"summary": "Against measurements on dense films and bulk glasses of oxides and oxynitrides, this method's mean error, and its root-mean-square error in a change, were: density 1% low and 5% (45 cases); Young's modulus 18% low and 21% (29 cases); index 1% high and 3% (34 cases); dielectric constant κ 3% low and 37% (76 cases); Tauc gap 13% low and 23% (31 cases, and 1 with no value). Over amorphous materials of all sorts, they were 1% high and 2% for 50 bond lengths, and 1% high and 13% for 53 coordination numbers. No formation energy or thermal conductivity was compared.", "properties": {"density": {"bar": "met", "least_change_taken_as_resolved": "12%"}, "Young's modulus": {"bar": "missed, with an error in a change of 21% (23% among films), against a bar of 11% and 64% for predicting no change", "least_change_taken_as_resolved": "26%"}, "refractive index": {"bar": "missed, with an error in a change of 4.1% among films, against a bar of 3.5% and 19% for predicting no change", "least_change_taken_as_resolved": "7%"}, "dielectric constant κ": {"bar": "missed, with an error in a change of 37% (45% among films), against a bar of 15% and 90% for predicting no change", "least_change_taken_as_resolved": "57%"}, "Tauc gap": {"bar": "missed, with an error in a change of 23%, against a bar of 9% and 39% for predicting no change", "least_change_taken_as_resolved": "26%"}, "mean bond length": {"bar": "missed, with an error in a change of 2.7% among films, against a bar of 2% and 22% for predicting no change", "least_change_taken_as_resolved": "4%"}, "mean coordination number": {"bar": "missed, with an error in a change of 13% (15% among films), against a bar of 10% and 69% for predicting no change", "least_change_taken_as_resolved": "17%"}}}, "atoms_in_the_cell": {"Al": 24, "Hf": 5, "O": 64, "Zr": 9}, "density_g_per_cm3": 5.052, "youngs_modulus_gpa": 167.809, "mean_coordination": 5.474, "mean_bond_length_angstrom": 1.964, "formation_energy_ev_per_atom": -3.421, "static_dielectric_constant": 15.983, "refractive_index": 1.919, "tauc_gap_ev": 5.405, "bulk_modulus_gpa": 110.486, "shear_modulus_gpa": 67.293, "electronic_dielectric_constant": 3.596, "hse06_gap_between_levels_at_gamma_ev": 5.452, "failures": [], "structure_from_the_learned_potential": {"cubic_cell_side_angstrom": 10.367, "positions_angstrom": {"Al": [[2.342, 3.272, 2.905], [0.191, 3.803, 8.648], [8.814, 3.281, 0.434], [6.542, 1.487, 2.13], [7.661, 9.021, 1.317], [9.859, 3.373, 3.389], [9.638, 6.532, 6.99], [1.382, 1.478, 1.065], [3.894, 4.658, 8.101], [4.153, 1.612, 4.927], [0.168, 9.171, 8.154], [2.791, 6.351, 2.256], [2.421, 1.55, 8.055], [8.897, 0.346, 3.313], [6.304, 4.448, 1.407], [1.146, 0.81, 4.063], [0.353, 8.609, 5.341], [9.007, 0.715, 0.037], [2.457, 9.683, 9.704], [5.725, 7.241, 2.57], [0.579, 5.319, 1.331], [3.342, 7.837, 4.397], [4.156, 4.797, 4.926], [5.608, 1.355, 7.306]], "Hf": [[4.671, 7.554, 10.122], [7.231, 4.048, 8.298], [7.08, 3.344, 4.693], [3.844, 10.339, 2.274], [7.559, 9.093, 8.289]], "O": [[5.335, 0.957, 3.59], [1.618, 6.86, 0.818], [3.134, 3.191, 8.671], [2.135, 4.71, 1.944], [8.024, 2.962, 6.501], [8.11, 0.255, 4.994], [4.197, 0.639, 8.238], [2.871, 0.646, 4.005], [4.882, 0.014, 5.917], [7.184, 0.533, 7.446], [8.956, 3.257, 8.955], [7.804, 1.867, 0.814], [7.438, 4.457, 0.019], [9.64, 4.164, 1.761], [2.341, 1.101, 9.886], [9.471, 0.24, 8.68], [9.994, 9.673, 6.503], [5.997, 7.809, 8.59], [9.662, 7.167, 5.265], [3.397, 5.921, 9.225], [3.568, 6.107, 3.931], [7.979, 5.738, 7.162], [3.724, 9.159, 0.53], [5.537, 2.432, 5.825], [1.798, 10.147, 7.891], [5.903, 5.057, 5.144], [0.908, 7.531, 7.403], [4.393, 7.637, 5.969], [7.032, 8.471, 6.358], [3.221, 4.767, 6.442], [0.366, 4.972, 7.277], [2.152, 8.757, 5.422], [3.239, 8.29, 8.724], [8.598, 2.114, 3.477], [4.669, 8.689, 3.396], [9.542, 10.248, 1.559], [2.86, 1.891, 6.295], [1.776, 10.213, 1.7], [0.082, 9.708, 3.846], [0.788, 2.418, 7.745], [0.534, 5.014, 9.894], [5.546, 5.204, 7.915], [9.116, 7.859, 8.279], [5.237, 0.903, 1.043], [2.229, 7.947, 2.963], [6.191, 8.107, 1.08], [6.809, 5.801, 2.403], [0.999, 4.024, 4.212], [0.127, 6.428, 2.695], [8.669, 4.558, 4.238], [4.376, 6.542, 1.516], [4.883, 3.955, 0.526], [0.841, 2.084, 2.781], [3.017, 2.155, 1.633], [10.301, 2.072, 0.231], [5.878, 2.592, 8.616], [6.928, 7.696, 3.934], [7.282, 10.172, 2.648], [7.676, 9.811, 10.157], [3.569, 3.289, 4.192], [0.875, 8.767, 9.861], [0.287, 1.727, 5.325], [6.385, 3.201, 2.702], [8.849, 7.869, 1.851]], "Zr": [[0.548, 8.495, 1.798], [1.539, 3.477, 6.025], [6.41, 9.593, 4.669], [6.182, 6.674, 6.58], [9.15, 1.184, 6.752], [1.579, 6.708, 9.115], [8.619, 6.445, 3.44], [4.326, 2.28, 10.18], [3.469, 9.288, 6.946]]}}, "structure_relaxed_by_dft": {"cubic_cell_side_angstrom": 10.362, "positions_angstrom": {"Al": [[2.342, 3.269, 2.904], [0.197, 3.788, 8.658], [8.81, 3.285, 0.429], [6.54, 1.486, 2.121], [7.651, 9.02, 1.318], [9.852, 3.363, 3.4], [9.633, 6.53, 6.99], [1.379, 1.477, 1.063], [3.897, 4.65, 8.1], [4.148, 1.613, 4.921], [0.17, 9.17, 8.153], [2.785, 6.345, 2.254], [2.417, 1.546, 8.048], [8.889, 0.348, 3.315], [6.297, 4.451, 1.393], [1.146, 0.807, 4.067], [0.353, 8.603, 5.346], [9.001, 0.716, 0.038], [2.461, 9.671, 9.707], [5.723, 7.229, 2.574], [0.574, 5.311, 1.332], [3.338, 7.836, 4.394], [4.156, 4.794, 4.923], [5.604, 1.352, 7.298]], "Hf": [[4.674, 7.545, 10.12], [7.229, 4.049, 8.28], [7.073, 3.336, 4.677], [3.843, 10.334, 2.269], [7.562, 9.089, 8.285]], "O": [[5.329, 0.956, 3.583], [1.627, 6.858, 0.814], [3.111, 3.194, 8.669], [2.132, 4.704, 1.942], [8.025, 2.97, 6.493], [8.105, 0.256, 4.993], [4.188, 0.642, 8.233], [2.869, 0.643, 4.007], [4.885, 0.018, 5.918], [7.181, 0.544, 7.462], [8.95, 3.242, 8.94], [7.8, 1.87, 0.81], [7.438, 4.461, 0.008], [9.628, 4.159, 1.771], [2.338, 1.093, 9.882], [9.474, 0.239, 8.684], [9.981, 9.672, 6.503], [6.001, 7.811, 8.589], [9.658, 7.165, 5.262], [3.392, 5.919, 9.212], [3.559, 6.103, 3.932], [7.981, 5.737, 7.153], [3.727, 9.153, 0.537], [5.541, 2.426, 5.817], [1.796, 10.138, 7.885], [5.902, 5.053, 5.137], [0.91, 7.539, 7.384], [4.394, 7.64, 5.955], [7.038, 8.474, 6.362], [3.225, 4.756, 6.44], [0.369, 4.969, 7.289], [2.15, 8.756, 5.418], [3.242, 8.286, 8.726], [8.582, 2.114, 3.47], [4.67, 8.684, 3.391], [9.537, 10.252, 1.565], [2.86, 1.897, 6.291], [1.774, 10.207, 1.699], [0.08, 9.703, 3.85], [0.782, 2.407, 7.735], [0.523, 5.009, 9.897], [5.545, 5.206, 7.911], [9.119, 7.847, 8.283], [5.238, 0.898, 1.031], [2.235, 7.951, 2.957], [6.187, 8.1, 1.083], [6.813, 5.795, 2.397], [1.009, 4.018, 4.207], [0.135, 6.425, 2.689], [8.669, 4.551, 4.245], [4.376, 6.531, 1.518], [4.88, 3.957, 0.507], [0.844, 2.078, 2.783], [3.018, 2.15, 1.635], [10.299, 2.081, 0.229], [5.861, 2.601, 8.597], [6.914, 7.68, 3.949], [7.275, 10.168, 2.648], [7.671, 9.808, 10.156], [3.583, 3.287, 4.18], [0.877, 8.759, 9.852], [0.279, 1.735, 5.315], [6.37, 3.201, 2.691], [8.842, 7.881, 1.874]], "Zr": [[0.544, 8.492, 1.802], [1.534, 3.486, 6.029], [6.407, 9.588, 4.667], [6.184, 6.676, 6.571], [9.146, 1.199, 6.768], [1.572, 6.702, 9.109], [8.613, 6.435, 3.438], [4.323, 2.274, 10.167], [3.467, 9.285, 6.947]]}}, "run_times": ["melt and quench on the learned potential PET-MAD-S 1.6 (with VASP's single points, to correct its pressure), 6 runs (97 to 102 atoms): 9,178 to 10,288 s each on 4 vCPUs (AMD EPYC).", "r²SCAN+rVV10 relaxation in VASP, 6 runs (97 to 102 atoms): 210 to 543 s each on 16 vCPUs (AMD EPYC, Intel Xeon).", "r²SCAN response to a field in VASP, 4 runs (97 to 102 atoms): 740 to 2,430 s each on 16 vCPUs (AMD EPYC, Intel Xeon).", "r²SCAN+rVV10 force constants in VASP, 4 runs (97 to 102 atoms): 449 to 841 s each on 16 vCPUs (AMD EPYC, Intel Xeon).", "r²SCAN+rVV10 elastic constants in VASP, 6 runs (97 to 102 atoms): 661 to 1,125 s each on 16 vCPUs (AMD EPYC, Intel Xeon).", "HSE06 levels in VASP, 4 runs (97 to 102 atoms): 191 to 269 s each on 16 vCPUs (AMD EPYC).", "r²SCAN optical spectrum in VASP, 4 runs (97 to 102 atoms): 699 to 890 s each on 16 vCPUs (AMD EPYC)."]}